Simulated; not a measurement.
{"formula": "BiIn3S6", "space_group": "P2_1/m", "property": "lattice thermal conductivity", "of": {"temperature_K": 300}, "method": {"name": "the phonons' Boltzmann equation by relaxation times, with three-phonon and isotope scattering, and wave-like tunnelling between branches, on forces from r²SCAN+rVV10", "program": "The DFT code and phono3py 4.13, with our own scripts for the force constants", "known_error": "In our tests near 300 K, some in PBEsol, crystals that were too anharmonic for this method or had imaginary modes came out at 0.3 to 4 times the measured value."}, "notes": ["The crystal is taken as perfectly ordered, and any mixing of its elements on one kind of site, as in a solid solution, would usually lower the conductivity, and greatly if their masses differ widely.", "An element's sites are numbered in the order in which the structure lists them.", "Wavevectors q are in the reciprocal axes of the conventional cell.", "The vibrations are calculated without spin–orbit coupling, which can shift them with such heavy atoms.", "The remaining notes are on the crystal's structure and ground state.", "Without spin–orbit coupling, the gap in r²SCAN+rVV10 of a compound of Pb, Bi or Po can be far wider than the real one, as it is in PbTe and Bi₂Te₃.", "With spin–orbit coupling a gap in r²SCAN+rVV10 is usually too narrow, so it needn't be nearer the real one than the gap without."], "caution": "Some of these results are doubtful; see the notes after them.", "structure": {"cell": {"a": 10.711, "b": 3.869, "c": 12.47, "beta": 116.81}, "sites": [["Bi", "2e", 0.1004, 0.25, 0.4104], ["In", "2e", 0.2775, 0.25, 0.7884], ["In", "2e", 0.4703, 0.25, 0.3624], ["In", "2e", 0.8807, 0.25, 0.0341], ["S", "2e", 0.0267, 0.25, 0.763], ["S", "2e", 0.1518, 0.25, 0.1072], ["S", "2e", 0.4869, 0.25, 0.7484], ["S", "2e", 0.6606, 0.25, 0.5795], ["S", "2e", 0.664, 0.25, 0.0651], ["S", "2e", 0.8494, 0.25, 0.4053]], "relaxed_in": "r²SCAN+rVV10", "starting_structure": "a calculated one from the Alexandria database"}, "values": {"conductivity_W_per_m_K": null}, "ground_state": {"method": "r²SCAN+rVV10", "program": "dft", "energy_above_hull_meV_per_atom": 25, "magnetic_order": "none"}, "notes_on_the_results": {"notes": ["The conductivity isn't settled, since the fitted force constants give imaginary phonons, among them one of 8i cm⁻¹ at q = (0, 0, 1/2) (in the Brillouin zone of P2_1/m), with 64% of its kinetic energy on In (54% on In3), 22% on S (19% on S2) and 14% on Bi, which may be the fit's error or a real instability.", "With the imaginary modes simply left out, phono3py gives 0.70 W/(m K) at 300 K, as a mean over directions, with principal values from 0.34 to 1.1. That is by relaxation times and tunnelling, and without four-phonon scattering. It may be far off, and counts as no value. In our test in DFT, five real crystals with modes of up to 110i cm⁻¹ came out at 0.3 to 1.9 times their measured conductivities.", "In its harmonic spectrum, by frozen waves, a mode at Γ or on the zone's boundary is too soft, beside the calculation's noise, to be sure of its frequency or that it's real."]}, "run_times": {"this_property": ["Drawing of randomly displaced supercells: 2 s on 4 vCPUs (AMD EPYC).", "r²SCAN+rVV10 single point, 74 runs: from 13 s (60 atoms, 5 k-points) to 85 s (100 atoms, 12 k-points) on 16 vCPUs (AMD EPYC), summing to 34 min.", "r²SCAN DFPT permittivity and Born charges with their ground state (20 atoms, 40 k-points, further k-points of its own for the field's response): 84 s on 16 vCPUs (AMD EPYC).", "phono3py, harmonic phonons, after a fit of force constants to given forces (20 atoms, 325 q-points): 2.5 min on 16 vCPUs (Intel Xeon).", "phono3py, phonon Boltzmann transport by relaxation times with three-phonon scattering, after a fit of force constants to given forces (20 atoms, 325 q-points): 5.7 min on 16 vCPUs (Intel Xeon).", "Together these used 12 vCPU-hours."]}}